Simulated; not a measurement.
{"formula": "Na2MnSe2", "space_group": "Ibam", "property": "orbital make-up of the electronic states", "method": {"name": "r²SCAN+rVV10, with Löwdin's projections of the states", "program": "our DFT code", "known_error": "In our tests on 61 crystals, our DFT code and VASP agreed within 0.05 eV on a centre and 1 point on a share nine times in ten, but another choice of orbitals often changes a share by 10 to 60% of itself, and typically moves a centre by 0.1 eV, or by 0.3 for an early metal's d and 0.7 for a metal's p."}, "notes": ["Our DFT code projects the states on free atoms' orbitals, made orthogonal by Löwdin's method, and our own script averages over energy, so counts and shares are approximate.", "A shell's centre is the mean energy of the middle 80% of its filled states, over all its element's atoms, and its marks are the means around their 10% and 90% points. Its count includes its share of the bonds, so a formally empty shell has one too.", "Energies are from the valence-band top, and states are counted down to −12 eV, or −17 for Se 4p. A shell may have gaps between its marks, so its centre is a mean and needn't be a level. Weight in a distant band can pull a mark far out, and the centre too.", "The shares of the highest filled and the lowest empty state are means over any states that are degenerate with them. Those within 0.3 eV can differ, since a flatter band nearby can outweigh that state.", "The rest of the states lies in shells that aren't named, such as most elements' outer s, or in no orbital, as between the atoms. At the lowest empty state it is so large that the named shells are a poor description. Most metals' empty p shells aren't projected on, so their neighbours' counts and shares take in part of that weight.", "These states are calculated without spin–orbit coupling, which would split Se 4p.", "The remaining notes are on the crystal's structure and ground state.", "Without a U, the gap in r²SCAN+rVV10 of a compound with moments on an open d shell can be several times too narrow.", "r²SCAN+rVV10 can choose the wrong magnetic order, or give one to a crystal that really has none."], "structure": {"cell": {"a": 6.757, "b": 11.708, "c": 5.946}, "sites": [["Na", "8j", 0.1523, 0.3591, 0], ["Mn", "4a", 0, 0, 0.25], ["Se", "8j", 0.2216, 0.1154, 0]], "relaxed_in": "r²SCAN+rVV10", "starting_structure": "a calculated one from the Alexandria database"}, "values": {"filled_shells": {"Mn 3d": {"electrons_per_atom": 5.4, "centre_eV": -2.32, "lower_mark_eV": -3.4, "upper_mark_eV": -0.5}, "Se 4p": {"electrons_per_atom": 5.2, "centre_eV": -1.98, "lower_mark_eV": -3.6, "upper_mark_eV": -0.4}}, "shares_within_0.3_eV_of_the_valence_band_top_percent": {"Se 4p": 68, "Mn 3d": 29, "the rest": 3}, "shares_within_0.3_eV_of_the_conduction_band_bottom_percent": {"Mn 3d": 57, "Se 4p": 6, "the rest": 37}, "shares_of_the_highest_filled_state_percent": {"Se 4p": 75, "Mn 3d": 22, "the rest": 3}, "shares_of_the_lowest_empty_state_percent": {"Mn 3d": 2, "Se 4p": 2, "the rest": 97}}, "ground_state": {"method": "r²SCAN+rVV10", "program": "our DFT code", "energy_above_hull_meV_per_atom": 0, "magnetic_order": "antiferromagnetic"}, "run_times": {"this_property": ["Our DFT code, r²SCAN+rVV10 single point with density of states (10 atoms, 5×5×5 k-mesh, 11×11×11 k-mesh for the density of states, spin-polarised): 2.0 min on 16 vCPUs (Intel Xeon)."]}}